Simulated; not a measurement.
{"formula": "Tl3Cu2Br4Cl2", "space_group": "I4/mmm", "property": "magnetic ground state among collinear orders", "method": {"name": "r²SCAN+rVV10", "program": "dft", "known_error": "On oxides and halides that come out as metals without a U in our tests, it told rightly whether a magnet has a net moment or is an antiferromagnet in 25 of 44, and gave moments to 32 of 38 that have no magnetic order. Its competing phases and elements may have used any of our builds. Put on one zero, their energies agreed within 0.13 meV per atom in nine of ten, but about one magnetic run in fifty ended in another state."}, "notes": ["The moments are spins alone, and a site's is that within a sphere whose radius is about 0.4 of its atom's shortest bond.", "The values leave out spin–orbit coupling.", "r²SCAN binds monovalent Cu in halides too weakly against divalent Cu and the metal, by 0.3 to 0.5 eV for each Cu atom in our tests against measurement. So it makes the real CuCl, CuBr and CuI unstable, and halides with less Cu too stable.", "This is the lowest state found from seven collinear starts.", "Without a U, r²SCAN+rVV10 can turn an insulating oxide or halide with moments into a metal.", "r²SCAN+rVV10 can give a metal moments that are too large, or that the real one lacks, and can choose the wrong order."], "caution": "Some of these results are doubtful; see the notes after them.", "values": {"magnetic_order": "ferromagnetic", "kind_of_order_is_decided_in_this_method": false, "net_moment_μB_per_formula_unit": 0.27, "magnetisation_T": 0.01, "site_moments_μB": {"Cu": 0.09}, "spin_polarisation_at_fermi_level_percent": -9}, "structure": {"cell": {"a": 4.904, "c": 25.992}, "sites": [["Tl", "2a", 0, 0, 0], ["Tl", "4e", 0, 0, 0.1834], ["Cu", "4e", 0, 0, 0.3921], ["Br", "8g", 0, 0.5, 0.0872], ["Cl", "4e", 0, 0, 0.3013]], "relaxed_in": "r²SCAN+rVV10", "starting_structure": "a calculated one from the Alexandria database"}, "ground_state": {"method": "r²SCAN+rVV10", "program": "dft", "energy_above_hull_meV_per_atom": 46}, "notes_on_the_results": {"notes": ["Its moments are too faint for the states to be ranked, so the kind of order isn't decided.", "The polarisation is averaged over about 0.1 eV, and is negative since it favours the minority spin.", "The pairs that Br bridges at over 140° are Cu–Br–Cu at 4.90 Å (155°)."]}}